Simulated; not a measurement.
{"formula": "FeNi2Pt8", "space_group": "C2/m", "property": "electric field gradients and quadrupole couplings", "method": {"name": "r²SCAN", "program": "our DFT code", "known_error": "In our tests on 74 crystals, none a known magnet or with a U, 83 quadrupole couplings lay typically 10% from the measured ones, but small ones can be far off, and in four salts with nearly degenerate d orbitals Fe's Mössbauer splittings were mostly 1.6 to 3 times too large."}, "notes": ["The gradients are for atoms at rest. Vzz is the tensor's principal value of largest size. A coupling is the size of eQVzz/h, for the isotope's tabulated quadrupole moment Q (Stone, IAEA, INDC(NDS)-0833, 2021). A site's number counts its element's sites in the structure's order. The gradients are calculated with harder PAW data than usual, which can change the gradients at elements other than Pt by about a tenth.", "Spin–orbit coupling is left out, which can move the gradients at and beside Pt. In our tests it moved some heavy elements' by next to nothing, and Bi's in Bi₂Se₃ by over half.", "The gradient at Ni is less sure than the known error says. In our repeats of gradients over 0.3 × 10²¹ V/m² that passed our other checks, our DFT code's and VASP's sizes differed by over a quarter at 17 of 48 sites of Ni and 12 of 44 of Ir, against 4% of all others.", "The gradients are those of the magnetic state, whose order, uneven filling of the orbitals or slight distortion can give a site a gradient or an asymmetry that the structure's symmetry forbids. Where it makes a site's atoms differ, the largest is given. An NQR line leaves out the hyperfine field of that order, which would split it.", "The remaining notes are on the crystal's structure and ground state.", "r²SCAN puts the magnetic metals Cr, Fe and Co too low in energy beside many of their compounds, so one that has been made can seem unstable, most of all where that element is among its competing phases.", "r²SCAN can give a metal moments that are too large, or that the real one lacks, and can choose the wrong order."], "caution": "Some of these results are doubtful; see the notes after them.", "structure": {"cell": {"a": 13.801, "b": 3.894, "c": 6.12, "beta": 106.28}, "sites": [["Fe", "2a", 0, 0, 0], ["Ni", "4i", 0.2757, 0, 0.3656], ["Pt", "4i", 0.0982, 0, 0.4511], ["Pt", "4i", 0.1807, 0, 0.9186], ["Pt", "4i", 0.3606, 0, 0.8091], ["Pt", "4i", 0.4538, 0, 0.2716]], "relaxed_in": "r²SCAN", "starting_structure": "a calculated one from the Alexandria database"}, "values": {"sites": {"Fe": {"Vzz_1e21_V_per_m2": 1.12, "asymmetry": 0.86}, "Ni": {"Vzz_1e21_V_per_m2": 3.94, "asymmetry": 0.97, "isotope": "61Ni", "quadrupole_coupling_size_MHz": 15.4, "highest_NQR_line_MHz": 8.84}}}, "ground_state": {"method": "r²SCAN", "program": "our DFT code", "energy_above_hull_meV_per_atom": 38, "magnetic_order": "ferromagnetic"}, "notes_on_the_results": {"notes": ["By Löwdin's projections, Pt1's d orbitals hold 9.01 electrons, and dxy + dx²−y² − (dxz + dyz)/2 − dz² is −0.06, with z along the axis of Vzz; Pt2's d orbitals hold 8.99 electrons, and dxy + dx²−y² − (dxz + dyz)/2 − dz² is −0.06, with z along the axis of Vzz; Pt3's d orbitals hold 8.99 electrons, and dxy + dx²−y² − (dxz + dyz)/2 − dz² is +0.07, with z along the axis of Vzz. These counts move charge from anions to cations, so they compare only between sites with like neighbours, and to about 0.03 electron. A positive imbalance makes Vzz more positive, but uneven p orbitals, which aren't counted, often outweigh it.", "The gradient at Pt1, Pt2, Pt3 and Pt4 is what is left of large parts that cancel. In our repeats of gradients over 0.3 × 10²¹ V/m² that passed our other checks, our DFT code's and VASP's sizes differed by over a quarter at 3 of 36 sites of Pd and 12 of 55 of Pt.", "At Fe and Ni, a coarser mesh of k-points may change the gradient by up to a quarter, or by 0.04 × 10²¹ V/m² where it is small.", "Where the asymmetry is near 1, Vzz's sign and axis say little."]}, "run_times": {"this_property": ["Our DFT code, r²SCAN single point with electric field gradients, 2 runs (11 atoms, spin-polarised, 800 eV cutoff): 3.6 min (600 k-points) and 5.3 min (1,280 k-points) on 16 vCPUs (AMD EPYC).", "Our DFT code, r²SCAN single point (11 atoms, 600 k-points, spin-polarised): 1.9 min on 16 vCPUs (AMD EPYC).", "Together these used 2.9 vCPU-hours."]}}